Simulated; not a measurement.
{"material": "amorphous Si₀.₇Sr₀.₃O₁.₇ on InAs", "family": "amorphous insulators on silicon, germanium and other cubic channels", "design": {"channel": "InAs", "host": "Si", "guest": "Sr", "share": 0.3, "nitrogen": 0}, "what": "one cell of amorphous Si₀.₇Sr₀.₃O₁.₇", "formula": "Sr12O68Si28", "method": "Quenched from the melt with the learned potential PET-MAD, which also gave the vibrations, and relaxed with its cell in r²SCAN (our DFT code). The gap with vibrations is from one snapshot, so its difference from the gap at rest is noisy. A gap is at Γ. It passes over one filled level for every 20 anions, and up to as many empty ones that are spread over fewer than ten atoms. The optical permittivity is from r²SCAN in VASP.", "check_against_measurements": {"summary": "This method failed its check, against internal photoemission from one group on 12 channels and photoemission from seven groups on silicon. Between channels, a change in the insulator's conduction edge over the channel's valence edge was 0.68 eV off (root mean square), where 0.5 was allowed and predicting no change gives 0.70. A change of insulator was 0.69 eV off for electrons, against 0.64, and 0.87 for holes, against 0.92. Without silica, both were about twice as far off as predicting no change. Against internal photoemission, the conduction edges of insulators other than silica lay 0.5 eV too low on silicon, on average, and 0.5 eV too high on germanium. Barriers for holes were 0.7 eV too high on average, and Al₂O₃'s and HfO₂'s on silicon 0.9 to 2.3 eV too high. Nine of the alloy channels weren't compared, SiGe among them. The channel's gap, which the barrier for electrons subtracts, is unchecked, as are the density, the permittivity and the bonds.", "properties": {}}, "caveats": ["By our own rule, a cell is partly crystallised if its cations' strongest Bragg peak is over half a perfect crystal's. Glassy ones have 0.15 to 0.4 of it, and some lie between.", "The hybrid's gaps of these glasses can miss those of real films by about 2 eV either way. Silica's is 9.9 eV against a measured 8.9 (Afanas'ev and Stesmans, 2000)."], "quench_ps": 13.8, "partly_crystallised": false, "density_g_cm3": 2.847, "optical_permittivity_zz": 2.334, "gap_ev": {"r2scan": 4.464, "hse06": 5.503, "dielectric_dependent_pbe0": 7.969, "dielectric_dependent_pbe0_with_vibrations": 7.902}, "cations": {"Si": {"anions_around": 4.036, "median_bond_angstrom": 1.631}, "Sr": {"anions_around": 6.167, "median_bond_angstrom": 2.576}}, "largest_force_left_ev_angstrom": 0.053, "structure_from_learned_potential": {"lattice_angstrom": [[11.968, 0.0, 0.0], [0.0, 11.968, 0.0], [0.0, 0.0, 11.968]], "sites_fractional": [["Si", 0.551, 0.3901, 0.4035], ["O", 0.438, 0.7759, 0.7063], ["O", 0.0442, 0.2239, 0.3717], ["Si", 0.8649, 0.281, 0.6784], ["Sr", 0.3173, 0.9559, 0.438], ["O", 0.6639, 0.3119, 0.4246], ["O", 0.6103, 0.9016, 0.7755], ["Sr", 0.6374, 0.7963, 0.3338], ["O", 0.85, 0.2587, 0.5413], ["O", 0.1056, 0.5904, 0.1487], ["O", 0.6707, 0.9935, 0.4558], ["O", 0.0238, 0.0302, 0.4738], ["O", 0.644, 0.108, 0.6431], ["O", 0.4714, 0.1516, 0.9189], ["Sr", 0.0718, 0.0192, 0.8269], ["Si", 0.0436, 0.9038, 0.5401], ["Sr", 0.9412, 0.6427, 0.5167], ["O", 0.5643, 0.1778, 0.1973], ["Si", 0.4826, 0.823, 0.0325], ["Si", 0.2979, 0.3946, 0.7891], ["O", 0.0095, 0.814, 0.8934], ["Si", 0.7685, 0.9777, 0.0848], ["Si", 0.9576, 0.1215, 0.1286], ["Sr", 0.4933, 0.6245, 0.8261], ["O", 0.9724, 0.2524, 0.1636], ["O", 0.1662, 0.1346, 0.6966], ["O", 0.1456, 0.3355, 0.5886], ["Si", 0.0085, 0.5458, 0.234], ["O", 0.4933, 0.9517, 0.5908], ["O", 0.7902, 0.8148, 0.8653], ["O", 0.1943, 0.723, 0.0156], ["O", 0.7965, 0.4724, 0.4945], ["Si", 0.9832, 0.3076, 0.2863], ["Si", 0.6726, 0.8738, 0.8906], ["O", 0.411, 0.9871, 0.7926], ["Sr", 0.2003, 0.9965, 0.1344], ["O", 0.8977, 0.5205, 0.1576], ["O", 0.1047, 0.8167, 0.1886], ["O", 0.0462, 0.425, 0.2841], ["Si", 0.8951, 0.8014, 0.9546], ["Si", 0.4833, 0.9002, 0.7166], ["O", 0.9975, 0.9294, 0.6633], ["Si", 0.3845, 0.7853, 0.2536], ["Si", 0.7264, 0.4477, 0.949], ["Si", 0.226, 0.2293, 0.6298], ["Sr", 0.9267, 0.8258, 0.2697], ["O", 0.3936, 0.7524, 0.9559], ["Si", 0.0871, 0.4217, 0.6751], ["O", 0.1672, 0.8492, 0.5317], ["O", 0.8704, 0.1664, 0.743], ["Sr", 0.7115, 0.1248, 0.296], ["Si", 0.3801, 0.0249, 0.9208], ["Si", 0.5812, 0.0481, 0.5425], ["O", 0.9859, 0.6344, 0.3291], ["Si", 0.3761, 0.2321, 0.977], ["O", 0.3374, 0.3429, 0.9098], ["O", 0.3744, 0.2201, 0.3123], ["O", 0.2912, 0.1826, 0.5164], ["O", 0.0835, 0.5522, 0.6425], ["O", 0.599, 0.7895, 0.968], ["O", 0.6191, 0.4615, 0.8511], ["O", 0.0369, 0.0783, 0.034], ["O", 0.3948, 0.2806, 0.1018], ["O", 0.4551, 0.9542, 0.0147], ["O", 0.3237, 0.2959, 0.7], ["O", 0.7134, 0.5425, 0.0438], ["O", 0.5142, 0.381, 0.2738], ["O", 0.8124, 0.5016, 0.8454], ["O", 0.8696, 0.8901, 0.0561], ["O", 0.2921, 0.692, 0.2135], ["Si", 0.7935, 0.3434, 0.4514], ["O", 0.3516, 0.5122, 0.7573], ["O", 0.1844, 0.0558, 0.3245], ["Sr", 0.2677, 0.6821, 0.6259], ["Sr", 0.0675, 0.6152, 0.8844], ["O", 0.7301, 0.6812, 0.4832], ["O", 0.9741, 0.0535, 0.2531], ["O", 0.4899, 0.7766, 0.1584], ["O", 0.7433, 0.3445, 0.7049], ["O", 0.8235, 0.1018, 0.103], ["O", 0.4375, 0.7674, 0.3748], ["O", 0.8868, 0.6764, 0.0109], ["O", 0.738, 0.3209, 0.9732], ["O", 0.6749, 0.5526, 0.6566], ["O", 0.5818, 0.5133, 0.4516], ["O", 0.7117, 0.943, 0.1989], ["Si", 0.8101, 0.6142, 0.1105], ["Si", 0.6904, 0.5619, 0.5178], ["O", 0.493, 0.1199, 0.4634], ["O", 0.222, 0.7317, 0.8076], ["O", 0.2895, 0.1215, 0.9752], ["O", 0.3386, 0.9088, 0.2419], ["Si", 0.0633, 0.0897, 0.3588], ["O", 0.1586, 0.4148, 0.795], ["Si", 0.1727, 0.7099, 0.1508], ["Si", 0.3997, 0.2175, 0.4452], ["Sr", 0.8331, 0.0236, 0.594], ["Si", 0.4658, 0.2611, 0.2165], ["O", 0.9596, 0.3757, 0.6966], ["O", 0.9469, 0.8341, 0.4735], ["O", 0.8542, 0.3214, 0.3333], ["O", 0.2615, 0.9252, 0.9289], ["Si", 0.264, 0.7888, 0.9188], ["O", 0.4534, 0.3372, 0.4809], ["O", 0.7672, 0.6995, 0.2009], ["Sr", 0.6691, 0.1766, 0.8464], ["Si", 0.7167, 0.4676, 0.753], ["O", 0.6967, 0.9871, 0.9653]]}, "structure_after_r2scan": {"lattice_angstrom": [[12.216, -0.052, -0.235], [-0.052, 11.843, 0.013], [-0.235, 0.013, 11.802]], "sites_fractional": [["Si", 0.5589, 0.3877, 0.4012], ["O", 0.4295, 0.7685, 0.7023], ["O", 0.0495, 0.2282, 0.3729], ["Si", 0.8663, 0.2727, 0.6847], ["Sr", 0.3122, 0.9534, 0.4384], ["O", 0.6709, 0.3105, 0.4241], ["O", 0.6016, 0.8928, 0.7753], ["Sr", 0.6392, 0.8002, 0.3355], ["O", 0.8517, 0.2552, 0.5449], ["O", 0.1029, 0.5954, 0.1509], ["O", 0.6628, 0.9955, 0.4544], ["O", 0.0283, 0.0356, 0.4746], ["O", 0.6409, 0.1021, 0.6474], ["O", 0.4711, 0.1488, 0.9114], ["Sr", 0.0742, 0.0287, 0.8252], ["Si", 0.0395, 0.9087, 0.5391], ["Sr", 0.9409, 0.6528, 0.5203], ["O", 0.5611, 0.1648, 0.2067], ["Si", 0.4806, 0.8202, 0.0308], ["Si", 0.298, 0.3976, 0.7855], ["O", 0.9993, 0.8099, 0.8895], ["Si", 0.7729, 0.9792, 0.0828], ["Si", 0.9575, 0.129, 0.1258], ["Sr", 0.4945, 0.619, 0.8254], ["O", 0.9701, 0.2613, 0.163], ["O", 0.168, 0.1341, 0.6859], ["O", 0.1383, 0.34, 0.5868], ["Si", 0.0116, 0.5524, 0.2395], ["O", 0.4918, 0.9441, 0.5859], ["O", 0.7809, 0.8094, 0.8655], ["O", 0.1955, 0.7249, 0.0161], ["O", 0.8026, 0.4739, 0.4978], ["Si", 0.9848, 0.3133, 0.2893], ["Si", 0.6667, 0.8675, 0.8923], ["O", 0.4062, 0.9816, 0.7848], ["Sr", 0.2022, 0.0035, 0.1301], ["O", 0.8984, 0.5235, 0.1664], ["O", 0.1089, 0.823, 0.1873], ["O", 0.049, 0.4312, 0.2925], ["Si", 0.8901, 0.7996, 0.9532], ["Si", 0.4771, 0.8933, 0.7122], ["O", 0.999, 0.9302, 0.6648], ["Si", 0.3862, 0.7877, 0.2548], ["Si", 0.7276, 0.4437, 0.9551], ["Si", 0.2227, 0.2338, 0.6213], ["Sr", 0.9328, 0.831, 0.2652], ["O", 0.391, 0.7483, 0.9521], ["Si", 0.0826, 0.4183, 0.6808], ["O", 0.1563, 0.8464, 0.5276], ["O", 0.87, 0.1555, 0.7483], ["Sr", 0.7191, 0.1255, 0.2962], ["Si", 0.3796, 0.0227, 0.9138], ["Si", 0.5759, 0.0456, 0.5424], ["O", 0.9956, 0.6435, 0.335], ["Si", 0.3815, 0.2311, 0.9694], ["O", 0.3475, 0.3469, 0.9052], ["O", 0.3753, 0.2229, 0.3077], ["O", 0.2868, 0.1956, 0.5066], ["O", 0.0701, 0.5511, 0.6533], ["O", 0.5948, 0.7837, 0.9709], ["O", 0.6233, 0.4559, 0.8498], ["O", 0.0371, 0.0881, 0.0335], ["O", 0.4042, 0.2767, 0.0963], ["O", 0.4574, 0.9525, 0.0093], ["O", 0.3208, 0.2997, 0.6944], ["O", 0.7136, 0.5404, 0.0492], ["O", 0.5215, 0.3772, 0.2693], ["O", 0.8134, 0.4975, 0.854], ["O", 0.872, 0.894, 0.0524], ["O", 0.2912, 0.6935, 0.2187], ["Si", 0.7986, 0.3435, 0.4536], ["O", 0.3467, 0.5174, 0.7512], ["O", 0.1816, 0.0565, 0.3223], ["Sr", 0.2568, 0.6787, 0.6241], ["Sr", 0.0636, 0.6156, 0.8829], ["O", 0.7353, 0.6849, 0.4891], ["O", 0.9729, 0.0593, 0.2516], ["O", 0.4868, 0.7764, 0.1595], ["O", 0.7488, 0.3387, 0.7086], ["O", 0.8259, 0.1059, 0.0956], ["O", 0.4422, 0.7716, 0.3775], ["O", 0.8824, 0.6773, 0.0166], ["O", 0.7379, 0.316, 0.9814], ["O", 0.6798, 0.5482, 0.6569], ["O", 0.5928, 0.5134, 0.4451], ["O", 0.7233, 0.9443, 0.1994], ["Si", 0.8097, 0.6153, 0.1166], ["Si", 0.6979, 0.5622, 0.5186], ["O", 0.4832, 0.1198, 0.4703], ["O", 0.213, 0.7299, 0.8055], ["O", 0.2926, 0.1225, 0.9645], ["O", 0.3395, 0.9117, 0.239], ["Si", 0.0653, 0.0932, 0.3582], ["O", 0.1626, 0.411, 0.7978], ["Si", 0.1736, 0.7142, 0.1523], ["Si", 0.3985, 0.222, 0.4435], ["Sr", 0.8241, 0.007, 0.6028], ["Si", 0.4698, 0.2553, 0.2162], ["O", 0.9629, 0.3646, 0.7096], ["O", 0.9355, 0.8459, 0.4718], ["O", 0.8594, 0.3243, 0.3364], ["O", 0.2634, 0.9246, 0.9251], ["Si", 0.2628, 0.7866, 0.9167], ["O", 0.4625, 0.3394, 0.4789], ["O", 0.7695, 0.702, 0.2065], ["Sr", 0.6663, 0.174, 0.8473], ["Si", 0.7206, 0.4624, 0.756], ["O", 0.6937, 0.9834, 0.9648]]}, "run_times": ["r²SCAN and HSE06 on the channel's crystal in our DFT code (8 atoms): 52 s on 16 vCPUs (AMD EPYC).", "melt, quench and vibrations of the glass with PET-MAD, 6 runs (108 atoms): 1,005 to 2,732 s each on 4 vCPUs (AMD EPYC, Intel Xeon).", "r²SCAN relaxation of the glass in our DFT code, 6 runs (108 atoms): 101 to 425 s each on 16 vCPUs (AMD EPYC, Intel Xeon).", "levels of the glass in our DFT code, once with HSE06 and twice with dielectric-dependent PBE0, 6 runs (108 atoms): 180 to 678 s each on 16 vCPUs (AMD EPYC, Intel Xeon).", "melt and quench of the insulator on the channel with PET-MAD, 10 runs (262 atoms): 1,154 to 1,690 s each on 16 vCPUs (AMD EPYC).", "r²SCAN relaxation of the stack in our DFT code, 10 runs (262 atoms): 477 to 724 s each on 16 vCPUs (Intel Xeon)."]}